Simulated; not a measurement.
{"formula": "BN", "space_group": "P6_3mc", "property": "quasiparticle band gap", "method": {"name": "G₀W₀ from r²SCAN, without phonons or spin–orbit coupling", "program": "dft", "known_error": "In our tests on 11 crystals to which it gave over 7 eV, G₀W₀ from r²SCAN missed the measured band gap by 0.45 eV on average and by up to 0.9, and was too wide in all five oxides and too narrow in three of four fluorides."}, "notes": ["Excitons absorb light below this gap: by some tens of meV in a covalent semiconductor, by up to several tenths of an eV in an oxide, and by 1 to 4 eV where molecular ions or separate groups, such as NO₂⁻ or VO₄³⁻, hold them.", "The DFT code gives the quasiparticle levels, and our own scripts extrapolate them in plane waves and k-points and interpolate them onto a denser mesh of k-points.", "Coordinates of k are in the reciprocal axes of the conventional cell."], "structure": {"cell": {"a": 2.544, "c": 4.208}, "sites": [["B", "2b", "1/3", "2/3", 0], ["N", "2b", "1/3", "2/3", 0.3746]], "relaxed_in": "r²SCAN", "starting_structure": "a calculated one from the Materials Project"}, "values": {"band_gap_eV": 7.37, "gap_type": "indirect", "valence_top_at": "Γ", "conduction_bottom_at": "K", "least_direct_gap_eV": 10.82, "least_direct_gap_at": "near k = (0.15, 0, 0)", "numerical_error_eV": 0.06, "quasiparticle_weight_at_valence_top": 0.84, "quasiparticle_weight_at_conduction_bottom": 0.86, "gap_between_the_same_states_in_r²SCAN_eV": 5.75, "gap_between_the_same_states_with_bare_exchange_eV": 14.1}, "measured": ["Measured on BN (hexagonal (h-BN), P63/mmc): band gap 5.8 eV (reflection).", "Measured on BN (phase not stated): band gap 6.4 eV (300 K, indirect).", "Measured on BN (hexagonal, P63/mmc): band gap 6.0 eV.", "Measured on BN (hexagonal (h-BN), P63/mmc): smallest direct gap 6.45 eV (film, doped, 300 K, photocurrent excitation spectroscopy).", "Measured on BN (hexagonal layered, P63/mmc): smallest direct gap 6.36 eV (film, 300 K, photocurrent excitation spectroscopy)."], "ground_state": {"method": "r²SCAN", "program": "dft", "energy_above_hull_meV_per_atom": 78, "band_gap_eV": 5.75, "magnetic_order": "none"}, "notes_on_the_results": {"notes": ["On 405 k-points, with the screening and the empty bands cut off at 100 eV, G₀W₀'s gap is an unconverged 6.70 eV. Extrapolating the mesh, from 144 and 405 points, changes that by 0.00 eV. Extrapolating the basis, by runs with harder PAW files and cutoffs of up to 600 eV on a coarser mesh, changes it by +0.67 eV. The numerical error is about ±0.06 eV, mostly from the basis.", "The remaining notes are on the crystal's structure and ground state.", "The crystal lies 78 meV per atom above another structure of this formula, a measured one (COD 9008997) in space group P6_3/mmc, whose strongest bonds, judged by their lengths, form layers."]}, "run_times": {"this_property": ["G₀W₀@r²SCAN quasiparticle energies with their ground state, 6 runs (4 atoms): from 4 s (18 k-points, 62 bands, 100 eV screening cutoff) to 32 s (18 k-points, 795 bands, 600 eV screening cutoff) on 4 vCPUs (AMD EPYC), summing to 76 s.", "r²SCAN single point with band energies (4 atoms, 486 k-points, bands at 47 k-points): 6 s on 4 vCPUs (Intel Xeon).", "Together these used 5.5 vCPU-minutes."]}}